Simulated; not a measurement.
{"material": "amorphous Ge₂₆Sn₅Se₆₉", "family": "selector and phase-change alloys", "design": {"base": "Se", "second": "Ge", "second_percent": 26, "third": "Sn", "third_percent": 5, "fourth": null, "fourth_percent": 0}, "nominal_atomic_percent": {"Ge": 26.0, "Se": 69.0, "Sn": 5.0}, "method": "One cell of this glass, which learned potentials quenched from the melt and DFT then relaxed. One cell's values scatter about the glass's. The melts were cooled under a load, which was chosen to bring six trial glasses near their measured densities. So fast a quench leaves more disorder than a real glass has, and the composition may really crystallise or unmix. VASP then calculated the cells in r²SCAN+rVV10 at one k-point, without spin. A learned potential proposes how the ions follow a strain or a field, and directions in which it slides are pinned. That can leave one cell's modulus a fifth too high. The moduli are Voigt's averages, an upper bound. Neighbours are counted within 0.4 Å of the sum of their covalent radii but not across four-membered rings, and their means are over the atoms. The mean bond length averages each kind of bond's median. The formation energy is from the elements' crystals and molecules, with no correction. The electrons' responses are plain r²SCAN's. The spectrum is of independent electrons on a finer mesh, with the empty bands raised by HSE06's shift. Tauc's line is fitted where α is 100,000 to 400,000 per cm. The index is at 1550 nm, from that spectrum alone. The index leaves out the defects' absorption, below the Tauc gap or under 0.25 eV in r²SCAN. A nearly gapless cell's index can be a fifth from the others'.", "check_against_measurements": {"summary": "Against measurements on chalcogenide films and glasses, this method's mean error, and its root-mean-square error in a change, were: density 3% low and 4% (32 cases, and 1 with no value); Young's modulus 14% low and 20% (32 cases); index 7% high and 11% (18 cases); dielectric constant κ 4% high and 24% (8 cases, and 2 with no value); Tauc gap 22% low and 29% (27 cases). Over amorphous materials of all sorts, they were 1% high and 2% for 50 bond lengths, and 1% high and 13% for 53 coordination numbers. Between like materials the Tauc gap did no better than predicting no change. There were too few cases to judge dielectric constant κ. No formation energy or thermal conductivity was compared.", "properties": {"density": {"bar": "met", "least_change_taken_as_resolved": "10%"}, "Young's modulus": {"bar": "missed, with an error in a change of 20%, against a bar of 13% and 44% for predicting no change", "least_change_taken_as_resolved": "22%"}, "refractive index": {"bar": "missed, with an error in a change of 11%, against a bar of 3.5% and 22% for predicting no change", "least_change_taken_as_resolved": "13%"}, "mean bond length": {"bar": "missed, with an error in a change of 2.7% among films, against a bar of 2% and 22% for predicting no change", "least_change_taken_as_resolved": "4%"}, "mean coordination number": {"bar": "missed, with an error in a change of 13% (15% among films), against a bar of 10% and 69% for predicting no change", "least_change_taken_as_resolved": "17%"}}, "failed": {"Tauc gap, between like materials": "an error in a change of 29%, against a bar of 9% and 24% for predicting no change"}}, "atoms_in_the_cell": {"Ge": 26, "Se": 69, "Sn": 5}, "density_g_per_cm3": 4.486, "youngs_modulus_gpa": 18.086, "mean_coordination": 2.58, "mean_bond_length_angstrom": 2.419, "formation_energy_ev_per_atom": -0.191, "static_dielectric_constant": 11.29, "refractive_index": 2.651, "tauc_gap_ev": 1.533, "bulk_modulus_gpa": 14.476, "shear_modulus_gpa": 7.0, "electronic_dielectric_constant": 6.931, "hse06_gap_between_levels_at_gamma_ev": 1.426, "failures": [], "structure_from_the_learned_potential": {"cubic_cell_side_angstrom": 14.344, "positions_angstrom": {"Ge": [[3.792, 3.071, 8.536], [6.677, 4.988, 7.284], [7.732, 9.419, 1.407], [5.788, 9.996, 12.506], [13.37, 5.009, 8.954], [12.063, 1.792, 3.369], [6.655, 9.708, 4.654], [8.81, 1.564, 2.005], [4.24, 2.088, 2.215], [9.11, 2.794, 5.472], [14.229, 7.21, 1.683], [4.08, 4.532, 11.221], [4.473, 5.087, 14.148], [7.25, 1.519, 8.723], [8.83, 0.872, 12.818], [0.486, 1.612, 9.222], [2.839, 13.681, 2.501], [0.752, 12.858, 14.149], [11.362, 2.901, 14.321], [14.013, 12.975, 3.774], [2.547, 10.864, 11.736], [7.238, 12.342, 6.937], [11.781, 8.21, 8.815], [2.677, 6.926, 2.624], [10.725, 6.912, 1.33], [13.648, 10.884, 6.893]], "Se": [[4.154, 3.777, 3.837], [9.314, 1.305, 7.222], [5.86, 13.917, 7.944], [4.408, 2.237, 10.652], [8.645, 7.583, 2.625], [2.279, 6.426, 4.882], [0.829, 9.157, 6.31], [7.395, 8.591, 13.562], [12.618, 6.604, 3.329], [13.162, 2.763, 1.489], [12.469, 11.495, 4.886], [10.041, 7.777, 10.436], [2.264, 9.879, 9.575], [5.772, 10.246, 2.493], [13.209, 7.475, 13.939], [8.374, 5.13, 5.64], [11.166, 3.593, 4.626], [5.711, 7.449, 4.756], [1.925, 12.661, 4.423], [9.512, 11.041, 1.466], [0.304, 3.64, 10.438], [12.746, 1.129, 8.174], [5.5, 3.002, 0.398], [7.855, 14.071, 10.958], [10.506, 0.133, 2.804], [5.593, 2.893, 6.918], [11.854, 0.784, 10.332], [0.326, 11.111, 12.604], [5.628, 12.207, 13.288], [2.754, 12.112, 0.787], [8.038, 7.378, 9.37], [5.203, 6.832, 6.991], [4.761, 6.888, 1.386], [2.636, 11.611, 8.074], [11.19, 7.578, 6.628], [7.509, 0.347, 0.429], [11.122, 0.682, 13.435], [0.049, 4.991, 6.803], [3.979, 12.804, 11.694], [1.475, 8.898, 2.098], [8.932, 10.43, 4.657], [9.419, 3.665, 1.12], [3.46, 5.383, 9.085], [11.977, 4.487, 12.723], [6.364, 10.118, 10.213], [1.981, 1.465, 1.778], [11.57, 9.012, 0.456], [12.35, 10.521, 8.872], [13.321, 12.945, 1.455], [8.209, 12.675, 4.767], [5.572, 10.651, 6.498], [7.664, 4.967, 9.389], [5.88, 5.622, 12.307], [1.316, 5.254, 1.53], [13.683, 7.187, 9.84], [1.087, 14.141, 10.712], [7.435, 2.042, 3.881], [2.114, 1.848, 7.427], [2.452, 4.789, 12.934], [10.336, 10.912, 11.997], [11.074, 4.502, 8.729], [8.472, 2.996, 11.852], [5.055, 14.328, 3.006], [0.587, 12.733, 7.7], [13.728, 0.831, 4.712], [0.889, 0.633, 12.951], [9.234, 11.624, 8.025], [3.644, 9.062, 12.848], [9.243, 12.103, 13.755]], "Sn": [[1.437, 3.925, 4.081], [13.599, 7.231, 5.749], [8.44, 11.604, 10.436], [10.864, 3.108, 10.857], [6.714, 5.209, 3.089]]}}, "structure_relaxed_by_dft": {"cubic_cell_side_angstrom": 14.319, "positions_angstrom": {"Ge": [[3.796, 3.107, 8.532], [6.748, 5.141, 7.276], [7.673, 9.39, 1.421], [5.723, 9.972, 12.531], [13.507, 4.965, 8.9], [12.055, 1.678, 3.401], [6.618, 9.797, 4.608], [8.785, 1.587, 1.999], [4.218, 2.06, 2.261], [9.107, 2.887, 5.422], [13.831, 7.036, 1.343], [3.999, 4.555, 11.245], [4.358, 5.097, 14.198], [7.218, 1.599, 8.721], [8.809, 0.909, 12.773], [0.553, 1.54, 9.247], [2.917, 13.552, 2.545], [0.792, 12.831, 14.201], [11.418, 2.807, 0.002], [14.072, 12.83, 3.842], [2.526, 10.894, 11.775], [7.227, 12.362, 6.968], [11.933, 8.135, 8.751], [2.396, 6.882, 2.576], [10.549, 7.133, 0.461], [13.798, 10.737, 6.96]], "Se": [[4.043, 3.787, 3.809], [9.273, 1.443, 7.216], [5.835, 13.958, 7.934], [4.405, 2.268, 10.655], [8.677, 7.582, 2.564], [2.41, 6.382, 4.855], [0.983, 9.047, 6.507], [7.328, 8.544, 13.565], [11.909, 6.323, 2.432], [13.207, 2.521, 1.502], [12.58, 11.31, 4.928], [10.335, 7.597, 10.506], [2.284, 9.952, 9.594], [5.703, 10.281, 2.446], [13.124, 7.704, 13.48], [8.45, 5.255, 5.612], [11.241, 3.536, 4.641], [5.583, 7.581, 4.731], [2.024, 12.562, 4.497], [9.459, 11.036, 1.466], [0.308, 3.529, 10.489], [12.787, 1.053, 8.168], [5.429, 3.019, 0.414], [7.81, 14.067, 10.94], [10.438, 0.087, 2.779], [5.647, 3.017, 6.932], [11.831, 0.709, 10.285], [0.288, 11.141, 12.624], [5.633, 12.191, 13.328], [2.745, 11.95, 0.852], [8.169, 7.494, 9.701], [5.324, 7.017, 7.006], [4.537, 6.955, 1.393], [2.734, 11.758, 8.212], [11.291, 7.514, 6.632], [7.471, 0.399, 0.402], [11.091, 0.611, 13.392], [0.199, 4.971, 6.81], [3.97, 12.824, 11.767], [0.99, 8.745, 2.138], [8.921, 10.427, 4.672], [9.496, 3.648, 1.125], [3.372, 5.388, 9.104], [12.092, 4.396, 12.758], [6.194, 10.128, 10.212], [1.982, 1.315, 1.838], [11.765, 9.31, 0.32], [12.421, 10.463, 8.907], [13.345, 12.84, 1.536], [8.318, 12.7, 4.856], [5.467, 10.811, 6.375], [7.586, 5.15, 9.464], [5.781, 5.654, 12.357], [1.087, 5.16, 1.539], [13.821, 7.121, 9.853], [0.976, 14.02, 10.77], [7.416, 2.163, 3.848], [2.232, 1.691, 7.478], [2.348, 4.77, 12.953], [10.139, 10.629, 12.032], [11.182, 4.475, 8.7], [8.552, 3.049, 11.801], [5.123, 14.276, 3.005], [0.631, 12.721, 7.752], [13.713, 0.72, 4.766], [1.044, 0.62, 13.008], [9.176, 11.607, 8.106], [3.562, 9.078, 12.918], [9.149, 12.04, 13.715]], "Sn": [[1.356, 3.896, 4.212], [13.695, 7.207, 5.33], [8.33, 11.548, 10.482], [10.977, 3.083, 10.817], [6.762, 5.5, 3.099]]}}, "run_times": ["melt and quench on a learned NEP in LAMMPS, and an anneal on PET-MAD-S 1.6, 6 runs (100 atoms): 785 to 1,139 s each on 4 vCPUs (AMD EPYC, Intel Xeon).", "r²SCAN+rVV10 relaxation in VASP, 6 runs (100 atoms): 643 to 2,071 s each on 16 vCPUs (AMD EPYC, Intel Xeon).", "r²SCAN response to a field in VASP, 4 runs (100 atoms): 976 to 2,341 s each on 16 vCPUs (AMD EPYC, Intel Xeon).", "r²SCAN+rVV10 force constants in VASP, 4 runs (100 atoms): 427 to 822 s each on 16 vCPUs (AMD EPYC, Intel Xeon).", "r²SCAN+rVV10 elastic constants in VASP, 6 runs (100 atoms): 734 to 1,000 s each on 16 vCPUs (AMD EPYC, Intel Xeon).", "HSE06 levels in VASP, 4 runs (100 atoms): 191 to 368 s each on 16 vCPUs (AMD EPYC, Intel Xeon).", "r²SCAN optical spectrum in VASP, 4 runs (100 atoms): 358 to 780 s each on 16 vCPUs (AMD EPYC, Intel Xeon)."]}